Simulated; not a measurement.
{"formula": "MgGa2GeN4", "space_group": "I-42m", "property": "point defect", "of": {"defect": "Mg vacancy"}, "method": {"name": "r²SCAN supercell at one k-point, searched from several starting structures in PBEsol, corrected for its size, and set against HSE06's band edges", "program": "VASP 6.6.1, with our DFT code for the band edges and the permittivity, and pydefect 0.10.1 for the correction", "known_error": "This sort of defect wasn't checked systematically, but donors' levels deeper than 0.1 eV were 0.4 eV from measured ones on average, and anion vacancies' 0.6 eV, and localised holes were up to 0.8 eV too deep; formation energies were 0.5 eV off for Schottky and Frenkel pairs, nearly all in halides, and a like calculation of neutral oxygen vacancies was 0.8 eV off."}, "notes": ["Charges from +4 to −2 were calculated, in a supercell of 80 atoms whose images lie 9.9 Å apart. There, at one mean-value k-point, away from Γ, VASP relaxed 40 defect structures with PBEsol, and then, with r²SCAN, the best at each charge that the defect held. A relaxation stops, often at its first step in the second functional, once it is predicted to gain under 4 meV more in the first or 8 meV in the second, and that gain is counted. One that runs out of steps may have up to 50 meV left. The size correction (after Kumagai and Oba) uses a static permittivity of 9.1 to 9.7 by axis.", "At a charge of 0 or above, the vacancy's holes can bond the anions around it in many ways. So further starting structures brought those anions together, or moved one towards the empty site. The most promising new structures, if any, were also relaxed in r²SCAN, and count where it finds them clearly lower. A still lower one isn't ruled out.", "N₂ is taken as no richer than at 1000 K and 1 bar, and all else is at 0 K.", "The remaining notes are on the crystal's structure and ground state.", "The gap in r²SCAN is typically 20 to 30% too narrow, by our tests."], "caution": "Some of these results are doubtful; see the notes after them.", "structure": {"cell": {"a": 4.574, "c": 8.815}, "sites": [["Mg", "2a", 0, 0, 0], ["Ga", "4d", 0, 0.5, 0.25], ["Ge", "2b", 0, 0, 0.5], ["N", "8i", 0.2319, 0.2319, 0.3742]], "relaxed_in": "r²SCAN", "starting_structure": "a calculated one from the Alexandria database"}, "values": {"host_band_gap_eV": 3.43, "stable_charges": null, "transition_levels": [{"charges": "0/-1", "above_valence_band_eV": null, "below_conduction_band_eV": null}, {"charges": "-1/-2", "above_valence_band_eV": 1.98, "below_conduction_band_eV": 1.45, "kind": "hole localised at the defect"}], "formation_energy_with_fermi_level_at_valence_band_top_eV": {"+4": 5.02, "+2": 5.58, "0": null, "-1": 7.36, "-2": 9.34}, "formation_energy_with_fermi_level_in_mid_gap_eV": 5.65, "growth_for_these_energies": {"favours_the_defect": "most", "chemical_potentials_from_elements_at_0_K_eV": {"Mg": -0.88}, "in_equilibrium_with": ["the phases into which the crystal would decompose, in its place", "elemental Ge", "N₂ gas at 1000 K and 1 bar", "solid MgGeN₂ from the Materials Project"]}, "opposite_growth": {"chemical_potentials_from_elements_at_0_K_eV": {"Mg": -0.84}, "in_equilibrium_with": ["the phases into which the crystal would decompose, in its place", "elemental Ge", "solid MgGeN₂ from the Materials Project", "solid Mg₃N₂ from the Materials Project"], "adds_to_formation_energy_eV": 0.04}, "unpaired_electrons": {"-1": 1, "-2": 0}, "capture_of_a_carrier": {"charge_before": -1, "captures": "electron", "zero_phonon_line_eV": 1.45, "relaxation_energy_eV": 0.59, "mean_phonon_energy_meV": 60, "huang_rhys_factor": 9.9, "classical_barrier_to_nonradiative_capture_eV": 0.31, "emission_peak_if_radiative_eV": 0.86, "emission_width_at_300_K_eV": 0.49}}, "ground_state": {"method": "r²SCAN", "program": "our DFT code", "energy_above_hull_meV_per_atom": 24, "magnetic_order": "none"}, "notes_on_the_results": {"notes": ["Aligned by the mean electrostatic potential, HSE06's valence-band top lies 0.57 eV below r²SCAN's, and its conduction-band bottom 0.24 eV above r²SCAN's, whose gap is 2.62 eV with the supercell's settings. Unless it is said below, a deep level stays put while those edges move, so its depth changes by that edge's shift.", "The level (0/−1) isn't given: a further hole may well be held like the one before it, but this method can't show how deeply. At the level (−1/−2) the hole is localised on a single N (one with 2 Ga and 1 Ge neighbours). Its energy is taken from the orbital that it empties, in the distorted cell with that orbital filled, since r²SCAN would spread it out, and moves with the valence-band top from r²SCAN to HSE06.", "At a charge of −2, its 4 nearest N (at first 2.06 Å away) move about 0.1 Å outwards. At a charge of +2, one N atom nearby moves 1.1 Å, and then has 1 N at 1.24 Å, while one other N atom moves 1.1 Å. At a charge of +4, one N atom nearby moves 2.2 Å, into the empty site, and then has 3 N at 1.52 to 1.59 Å. At a charge of −1 the defect has the localised hole. 66% of its orbital is on one N, with 9% on another N nearby. The first N's bond to Ge, of 1.82 Å, lengthens by 0.06 Å, and its 2 bonds to Ga, of 1.89 Å, lengthen by 0.06 Å.", "These energies put the crystal 24 meV per atom above its competing phases of other formulas, which is within the functional's error, so it is taken as level with them, which narrows the chemical potentials' range or fixes them.", "At a charge of −1 the defect can capture an electron from the conduction-band bottom, which frees 1.45 eV. The atoms then move, by 1.5 amu^½ Å in mass-weighted distance, and give 0.59 eV to phonons, so the emission peaks at 0.86 eV. Of that relaxation, 0.16 eV is the correction for the cell's size, mostly for the ions' polarisation beyond it. The motion and its forces are only those within the cell. By the forces that set off that motion, the phonons' mean energy is 60 meV, and so the Huang–Rhys factor is 9.9. That makes the band 0.44 eV wide at half its height in the cold, and 0.49 eV at 300 K. The two states' parabolas cross 0.31 eV up, which is the classical barrier to capture without light. Any error in HSE06's gap passes into these energies. Stiff modes rule the phonons' mean energy, so the Huang–Rhys factor is a lower bound. In our tests in GaN, this method's emission peaks were 0.15 to 0.9 eV too low.", "These further numbers aren't settled. States at a charge of +3, +1 and 0 aren't counted, since this method can't put a further, loosely held hole on the same footing as the trapped first one. If they are counted, then by r²SCAN's own states, at +4, +3, +2, +1, 0, −1 and −2, without the trapped one, (+4/+1) lies 0.06 eV above the valence-band top, the metastable (+4/+3) lies 0.29 eV above the valence-band top, (+1/0) lies 0.83 eV above the valence-band top and (0/−1) lies 1.50 eV above the valence-band top.", "With the Fermi level at the valence-band top, Ga on Mg's site and a distant vacancy of Ga together cost 1.3 eV less, so there this vacancy may turn into such a pair. The charge +1 came out stable among r²SCAN's own states, so the level that skips it may be false. Whether a charge more positive than 0 is stable isn't known, since that turns on an energy that this method can't give.", "These numbers aren't settled, and are only for information. The charges that came out stable are +4, +2, −1 and −2. With the Fermi level at the valence-band top, the formation energy came out at 7.26 eV or less at a charge of 0. A bound isn't a run's energy, but that of the next charge with a weakly bound carrier added. Counted from the valence-band top, the runs put the level (+4/+2) at 0.28 eV and the level (+2/−1) at 0.59 eV.", "The size correction reaches 2.4 eV, so the energy at a charge of +4 is less sure. At a charge of +4 it has in effect become N on Mg's site beside a vacancy of N. No barrier to that change was calculated, so a plain vacancy may persist, with other levels. Only the nearest neighbours are listed, so longer bonds may be left out. HSE06 often makes so wide a gap too narrow, by a few tenths of an eV or, in the widest, by over 2 eV, so levels may lie further from one edge or both than is given, and one just inside the true gap may be missed. The edges' error also passes into the formation energies of charged states, and of those with a shallow or localised carrier."]}, "run_times": {"this_property": ["Our DFT code, r²SCAN single point (8 atoms, 5×5×5 k-mesh): 6 s on 4 vCPUs (AMD EPYC).", "Our DFT code, HSE06 single point with band energies (8 atoms, 5×5×5 k-mesh, bands at 1 k-point): 22 s on 16 vCPUs (AMD EPYC).", "Our DFT code, r²SCAN single point with band energies (8 atoms, 245 k-points, bands at 4 k-points): 7 s on 4 vCPUs (AMD EPYC).", "Our DFT code, r²SCAN DFPT Γ-point phonons, permittivity and Born charges with their ground state (8 atoms, 147 k-points, further k-points of its own for the field's response): 18 s on 16 vCPUs (AMD EPYC).", "pydefect, finite-size charge corrections, 50 runs: 2 to 5 s each on 4 vCPUs (AMD EPYC), summing to 2.0 min.", "Its runs, timed or not, include those on the perfect crystal, and any on an element, but not those behind its hull of competing phases."]}}